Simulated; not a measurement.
{"formula": "Y2NiB10", "space_group": "Pbam", "property": "relaxed structure and formation energy", "method": {"name": "r²SCAN", "program": "dft", "known_error": "On alloys and other crystals with few anions or none in our tests, it missed measured formation enthalpies by 0.05 eV per atom and volumes by 1.5% on average. Its competing phases and elements may have used any of our builds. Put on one zero, their energies agreed within 0.13 meV per atom in nine of ten, but about one magnetic run in fifty ended in another state."}, "notes": ["A learned potential took the relaxation's first steps, and DFT finished it. No distortion of lower symmetry was looked for, except any that an order of spins or orbitals brings, so the crystal may be unstable against one.", "The hull is built from a list of measured and predicted phases of these elements, in the same method. Most of those were relaxed by a learned potential and then loosely by DFT, which in a few left the potential's cell as it was.", "In our tests the cohesive energies of 22 transition metals missed by 0.4 eV per atom on average, and a compound carries its elements' errors in proportion.", "The states at the Fermi level are averaged over about 0.1 eV.", "A label such as B1 counts that element's sites, in the structure's order.", "The formation energy is relative to hcp Y (ferromagnetic in r²SCAN, unlike the real metal; the moments lower that metal by about 40 meV per Y atom), ferromagnetic fcc Ni and α-rhombohedral B.", "Our list of phases has no other structure of this formula, so none was compared.", "The relaxed crystal is itself among the listed phases, one from the Materials Project."], "structure": {"cell": {"a": 5.536, "b": 11.062, "c": 4.139}, "sites": [["Y", "4g", 0.1855, 0.3626, 0], ["Ni", "2b", 0, 0, 0.5], ["B", "4h", 0.0279, 0.186, 0.5], ["B", "4h", 0.1268, 0.5408, 0.5], ["B", "4h", 0.1604, 0.6985, 0.5], ["B", "8i", 0.2, 0.1142, 0.1988]], "relaxed_in": "r²SCAN", "before_relaxation": {"source": "a calculated one from the Materials Project", "space_group": "Pbam", "cell": {"a": 5.537, "b": 11.059, "c": 4.141}, "sites": [["Y", "4g", 0.1852, 0.3626, 0], ["Ni", "2b", 0, 0, 0.5], ["B", "4h", 0.0274, 0.1859, 0.5], ["B", "4h", 0.1266, 0.5409, 0.5], ["B", "4h", 0.1609, 0.6986, 0.5], ["B", "8i", 0.1997, 0.1143, 0.1987]]}}, "values": {"formation_energy_eV_per_atom": -0.573, "energy_above_hull_meV_per_atom": 0, "cohesive_energy_eV_per_atom": 6.33, "band_gap_eV": 0.0, "states_at_fermi_level_per_eV_per_atom": 0.16, "unenhanced_sommerfeld_coefficient_mJ_per_K2_per_mol_of_atoms": 0.37, "density_g_per_cm3": 4.52, "volume_Å3_per_atom": 9.75, "magnetic_order": "none", "dimensions_of_bonding": 3, "is_polar": false, "nearest_neighbours_Å": {"B–B": 1.65, "Ni–B": 2.06, "Y–B": 2.82}, "neighbours": {"Y": "20 B at 2.82 to 2.98 Å, 2 Ni at 3.10 Å and 3 Y (1 at 3.67 and 2 at 3.72 Å)", "Ni": "8 B (2 at 2.06, 4 at 2.09 and 2 at 2.11 Å) and 4 Y at 3.10 Å", "B1": "4 B (1 at 1.65, 1 at 1.73 and 2 at 1.76 Å), 1 Ni at 2.06 Å and 4 Y (2 at 2.86 and 2 at 2.98 Å)", "B2": "4 B (1 at 1.67, 1 at 1.75 and 2 at 1.77 Å), 1 Ni at 2.11 Å and 4 Y (2 at 2.88 and 2 at 2.90 Å)", "B3": "5 B at 1.65 to 1.75 Å and 4 Y (2 at 2.88 and 2 at 2.90 Å)", "B4": "4 B at 1.65 to 1.77 Å, 1 Ni at 2.09 Å and 4 Y at 2.82 to 2.98 Å"}, "lowest_mixture_of_other_formulas": [{"formula": "YNiB4", "space_group": "I4/mmm", "share_of_atoms": 0.462, "formation_energy_eV_per_atom": -0.631, "structure_is_from": "the Materials Project"}, {"formula": "YB4", "space_group": "P4/mbm", "share_of_atoms": 0.288, "formation_energy_eV_per_atom": -0.66, "structure_is_from": "the Materials Project"}, {"formula": "YB12", "space_group": "Fm-3m", "share_of_atoms": 0.25, "formation_energy_eV_per_atom": -0.265, "structure_is_from": "the Materials Project"}], "energy_above_that_mixture_meV_per_atom": -25}, "notes_on_the_results": {"notes": ["No lower state came from starting with parallel or opposed spins."]}, "run_times": {"relaxation_and_ground_state": ["The learned potential PET-OMat, first guess at the structure, which DFT may not use (26 atoms): 10 s on 4 vCPUs (Intel Xeon).", "r²SCAN single point, 9 runs: from 6 s (26 atoms, 32 k-points, spin-polarised) to 1.8 min (52 atoms, 96 k-points, spin-polarised, light settings) on 16 vCPUs, summing to 3.9 min.", "r²SCAN single point, 2 runs: 3 s (26 atoms, 378 k-points) and 4 s (52 atoms, 84 k-points, spin-polarised, light settings) on one H100 GPU.", "r²SCAN single point, 2 runs (26 atoms, 140 k-points, light settings): 8 s and 32 s (spin-polarised) on 4 vCPUs.", "r²SCAN relaxation (26 atoms, 168 k-points, 6 steps): 9 s on 16 vCPUs (AMD EPYC).", "r²SCAN single point with band energies (26 atoms, 180 k-points, bands at 170 k-points): 3 s on one H100 GPU.", "Together these used 68 vCPU-minutes and 10 s of an H100."]}}